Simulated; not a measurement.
{"formula": "Mg2TcO4", "space_group": "Imm2", "property": "electric field gradients and quadrupole couplings", "method": {"name": "r²SCAN", "program": "dft", "known_error": "In our tests on 74 crystals, none a known magnet or with a U, 83 quadrupole couplings lay typically 10% from the measured ones, but small ones can be far off, and in four salts with nearly degenerate d orbitals Fe's Mössbauer splittings were mostly 1.6 to 3 times too large."}, "notes": ["The gradients are for atoms at rest. Vzz is the tensor's principal value of largest size. A coupling is the size of eQVzz/h, for the isotope's tabulated quadrupole moment Q (Stone, IAEA, INDC(NDS)-0833, 2021). A site's number counts its element's sites in the structure's order.", "The gradients are those of the magnetic state, whose order, uneven filling of the orbitals or slight distortion can give a site a gradient or an asymmetry that the structure's symmetry forbids. Where it makes a site's atoms differ, the largest is given. An NQR line leaves out the hyperfine field of that order, which would split it.", "The remaining notes are on the crystal's structure and ground state.", "r²SCAN can choose the wrong magnetic order, or give one to a crystal that really has none."], "caution": "The crystal's structure or ground state is in some doubt; see the notes after the results.", "values": {"sites": {"Mg1": {"Vzz_1e21_V_per_m2": 1.48, "asymmetry": 0.27, "Vzz_axis": "along b", "isotope": "25Mg", "quadrupole_coupling_size_MHz": 7.11, "highest_NQR_line_MHz": 2.1}, "Mg2": {"Vzz_1e21_V_per_m2": -0.72, "asymmetry": 0.06, "Vzz_axis": "along c", "isotope": "25Mg", "quadrupole_coupling_size_MHz": 3.45, "highest_NQR_line_MHz": 1.03}, "Mg3": {"Vzz_1e21_V_per_m2": 1.47, "asymmetry": 0.57, "Vzz_axis": "towards a neighbouring O", "isotope": "25Mg", "quadrupole_coupling_size_MHz": 7.07, "highest_NQR_line_MHz": 2.01}, "Tc": {"Vzz_1e21_V_per_m2": -11.1, "asymmetry": 0.22, "isotope": "99Tc", "quadrupole_coupling_size_MHz": 34.7, "highest_NQR_line_MHz": 5.76}, "O1": {"Vzz_1e21_V_per_m2": 4.88, "asymmetry": 0.02, "isotope": "17O", "quadrupole_coupling_size_MHz": 3.02, "highest_NQR_line_MHz": 0.906}, "O2": {"Vzz_1e21_V_per_m2": 5.14, "asymmetry": 0.07, "isotope": "17O", "quadrupole_coupling_size_MHz": 3.18, "highest_NQR_line_MHz": 0.953}, "O3": {"Vzz_1e21_V_per_m2": -6.06, "asymmetry": 0.36, "isotope": "17O", "quadrupole_coupling_size_MHz": 3.75, "highest_NQR_line_MHz": 1.1}, "O4": {"Vzz_1e21_V_per_m2": -6.49, "asymmetry": 0.34, "isotope": "17O", "quadrupole_coupling_size_MHz": 4.02, "highest_NQR_line_MHz": 1.18}}}, "structure": {"cell": {"a": 5.771, "b": 6.042, "c": 8.735}, "sites": [["Mg", "2a", 0, 0, 0], ["Mg", "2b", 0, 0.5, 0.2304], ["Mg", "4d", 0, 0.2446, 0.6015], ["Tc", "4c", 0.2741, 0, 0.3567], ["O", "4c", 0.244, 0, 0.5845], ["O", "4c", 0.2707, 0, 0.1286], ["O", "4d", 0, 0.223, 0.3617], ["O", "4d", 0, 0.2449, 0.8476]], "relaxed_in": "r²SCAN", "starting_structure": "a calculated one from the Materials Project"}, "ground_state": {"method": "r²SCAN", "program": "dft", "energy_above_hull_meV_per_atom": 0, "magnetic_order": "antiferromagnetic"}, "notes_on_the_results": {"notes": ["The remaining notes are on the crystal's structure and ground state.", "The crystal's relaxation began in space group Imma with 14 atoms in the primitive cell, and didn't keep that symmetry.", "Without a U, the gap in r²SCAN of a compound with moments on an open d shell can be several times too narrow."]}, "run_times": {"this_property": ["r²SCAN single point with electric field gradients (28 atoms, 180 k-points, spin-polarised): 2.8 min on 16 vCPUs (Intel Xeon)."]}}